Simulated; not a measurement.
{"material": "amorphous Si₂N₂O", "defect": "interstitial Fe", "method": "These results are calculated by density functional theory, in the hybrid HSE06 unless a key names another functional. The film is modelled by 6 periodic cells, with no surface, which were chosen from 32 for a low energy, a wide gap and few dangling bonds. First the learned potential PET-MAD-S 1.6 quenched 1 from the melt at about 60 K/ps, with springs to keep hot anions from pairing; learned NEP potentials quenched 5 from the melt at about 4 K/ps and a chosen density, with springs against gas molecules, and the learned PET-MAD-S 1.6 annealed those. r²SCAN then aged each by keeping whichever of over 100 local disturbances lowered it, and r²SCAN+rVV10 relaxed it to zero stress. Plain r²SCAN then relaxed its atoms once more. Each site is a random hollow of a cell. The film only relaxes about the defect, and isn't melted or annealed with it, so an impurity that was there during growth may be bonded otherwise. The search can move the defect by a bond or more, and to another place at each charge. Our plane-wave PAW DFT code relaxed each charge at fixed volume and spin, first in r²SCAN (500 eV) from distorted starts and from the neighbouring charges' structures, and then in HSE06 (450 eV) from the best of those, at the k-point (¼, ¼, ¼), with Γ too for the band edges. Spin–orbit coupling and zero-point motion are left out. Charged cells have Kumagai and Oba's correction, and vertical levels that of Gake et al., both in our own code, with the film's dielectric constants from perturbation theory in r²SCAN, at Γ in one to three of its cells.", "known_error": "In our tests, mostly on vacancies, H and main-group guests in oxides and nitrides, a site's thermodynamic level in HSE06 moved by 0.05 eV in VASP at the same structures (root mean square), by 0.2 in a cell four times as large, and by 0.2 with 60% more starts, which moved a mean of six sites by 0.1. Most hardly moved, and a few by 1 eV or more. Those starts moved HSE06's vertical levels by 0.4 eV, and formation energies in both HSE06 and r²SCAN by 0.2, apart from two sites in Si₃N₄. Where we compared them, HSE06's gaps of such cells lay from about 1.5 eV under measured ones (SiO₂ and AlN) to about 1 over (Nb₂O₅), so whether a level near an edge is in a real film's gap isn't settled.", "check_against_measurements": "We found no measured level of an identified defect in an amorphous nitride. In HSE06, eleven vertical levels in amorphous oxides were 0.9 eV from measured absorption, photoemission and detrapping energies (root mean square), which misses our bar of 0.6, though an absorption also has the attraction that these leave out. The error in a change was 1.2 eV, against 2.1 for predicting none. HSE06's thermodynamic levels in two silicate glasses failed against redox potentials in melts: under 80% of pairs were in order, and changes were worse than predicting none. A melt compensates each charge and these cells don't, and the errors follow the defect's charge, by about 1 eV for each unit.", "definitions": "A level is the Fermi level at which two relaxed charges are equal in energy, whatever barrier lies between them. A vertical level keeps the atoms of its first charge, and has no attraction between electron and hole. Each method's edges are its own highest filled and lowest empty levels of the same cell with nothing added. They can be tail states, and they and the film's own traps can lie on the miscoordinated atoms that a fast quench leaves. U is the level at which a charge gains an electron less that at which it loses one. It is given only at sites where every carrier is on or beside the defect, and the spin on the Fe changes in both steps with no bond between anions made or broken, so its mean needn't be the difference of the mean levels. A carrier counts as spread if under about half of it lies in a sphere of 15 atoms' volume. So small a cell can't hold a shallow, hydrogen-like state. A state with no unpaired electron is spin-restricted. Each method has its own state of each charge, which is the lowest that it found, except that one with a spread carrier has to be 0.7 eV lower to count, and one with a carrier trapped elsewhere 0.5 eV. Charges that weren't tried can be lower, as the film itself can trap further carriers. A bond is any contact within 0.45 Å of the covalent radii's sum that no third atom bridges at over 80°. Formation energies have the Fermi level at the method's own valence edge, and exchange atoms with bcc Fe. They leave out what the glass itself gained, where undoing the defect shows a gain. If the Fe held all the change, its formal valence would be the charge. An atom's spin or share is that in its Voronoi cell.", "charges_tried": ["+2", "+1", "0"], "charges_left_out_as_too_large_for_the_cell": ["+4", "+3"], "site": "6 of 6", "place_angstrom": [10.46, 1.5, 8.96], "the_host_cells_atoms_by_number_of_bonds_in_r2scan": {"N": {"3": 44}, "O": {"2": 20, "3": 2}, "Si": {"4": 42, "5": 2}}, "structure_before_relaxing_made_from_the_r2scan_host": {"lattice_angstrom": [[10.602, 0.083, -0.054], [0.084, 11.062, -0.032], [-0.054, -0.032, 10.816]], "positions_angstrom": {"N1": [1.18, 4.73, 6.43], "N2": [1.58, 5.72, 3.87], "N3": [7.95, 3.45, 2.6], "N4": [6.39, 2.63, 0.89], "N5": [0.71, 10.54, 4.69], "N6": [7.68, 6.04, 6.36], "N7": [5.09, 1.87, 3.32], "N8": [0.5, 0.35, 10.41], "N9": [1.75, 10.67, 7.6], "N10": [3.73, 3.99, 5.15], "N11": [10.57, 3.55, 3.62], "N12": [10.17, 7.51, 6.52], "N13": [0.47, 1.92, 6.33], "N14": [1.13, 6.64, 10.46], "N15": [5.77, 1.3, 9.47], "N16": [9.42, 2.08, 1.14], "N17": [5.32, 9.5, 9.59], "N18": [10.58, 5.58, 1.64], "N19": [3.13, 9.51, 5.32], "N20": [6.38, 7.42, 2.72], "N21": [7.07, 0.59, 7.64], "N22": [2.62, 10.17, 10.61], "N23": [6.09, 7.38, 8.45], "N24": [8.04, 8.15, 4.47], "N25": [5.72, 9.97, 3.44], "N26": [0.22, 8.9, 9.09], "N27": [7.38, 8.5, 0.16], "N28": [8.34, 10.9, 10.56], "N29": [8.08, 9.09, 7.98], "N30": [3.73, 8.57, 7.42], "N31": [8.54, 4.3, 10.58], "N32": [3.04, 10.73, 2.77], "N33": [9.77, 10.49, 6.89], "N34": [2.86, 6.34, 1.61], "N35": [1.71, 4.02, 0.22], "N36": [4.87, 0.29, 1.04], "N37": [4.46, 8.61, 1.33], "N38": [9.27, 6.07, 4.09], "N39": [8.59, 10.11, 2.65], "N40": [3.58, 7.42, 9.87], "N41": [3.68, 2.65, 10.72], "N42": [8.71, 1.93, 9.42], "N43": [9.44, 1.37, 3.97], "N44": [8.12, 6.32, 1.61], "O45": [0.46, 10.69, 2.09], "O46": [4.87, 2.58, 7.28], "O47": [5.35, 7.4, 5.78], "O48": [2.03, 2.79, 8.4], "O49": [5.41, 4.29, 3.02], "O50": [7.57, 10.56, 5.29], "O51": [3.0, 5.02, 9.05], "O52": [4.33, 0.14, 7.2], "O53": [5.16, 5.25, 7.16], "O54": [7.67, 3.92, 7.96], "O55": [6.46, 3.69, 5.6], "O56": [5.51, 6.3, 0.45], "O57": [1.63, 7.01, 8.02], "O58": [2.65, 6.65, 5.86], "O59": [9.03, 3.58, 5.77], "O60": [1.61, 8.43, 3.27], "O61": [1.81, 1.58, 1.53], "O62": [2.93, 3.52, 2.62], "O63": [3.9, 7.56, 3.81], "O64": [10.26, 3.92, 8.35], "O65": [10.0, 8.79, 0.72], "O66": [9.3, 6.73, 10.06], "Si67": [0.99, 6.46, 6.71], "Si68": [0.83, 3.27, 7.41], "Si69": [1.46, 5.56, 0.87], "Si70": [4.6, 0.22, 2.77], "Si71": [0.49, 0.11, 6.39], "Si72": [4.19, 3.35, 3.59], "Si73": [10.58, 5.25, 3.33], "Si74": [7.97, 6.9, 3.22], "Si75": [5.02, 3.87, 6.34], "Si76": [5.09, 8.48, 2.91], "Si77": [1.33, 10.3, 9.33], "Si78": [4.08, 7.1, 0.64], "Si79": [2.56, 2.9, 1.18], "Si80": [10.09, 2.6, 5.0], "Si81": [8.82, 3.58, 9.04], "Si82": [7.42, 0.81, 9.34], "Si83": [8.55, 9.61, 0.88], "Si84": [2.66, 3.58, 9.68], "Si85": [7.76, 4.31, 6.38], "Si86": [2.15, 9.88, 3.95], "Si87": [10.47, 7.86, 10.28], "Si88": [4.6, 8.18, 8.77], "Si89": [8.03, 3.11, 0.84], "Si90": [3.24, 10.12, 6.94], "Si91": [9.8, 8.94, 7.67], "Si92": [5.43, 1.14, 7.81], "Si93": [4.38, 9.95, 0.17], "Si94": [2.38, 5.04, 5.22], "Si95": [8.05, 10.49, 6.83], "Si96": [1.72, 11.09, 1.07], "Si97": [9.41, 2.57, 2.75], "Si98": [3.81, 7.97, 5.78], "Si99": [6.9, 8.67, 9.28], "Si100": [6.31, 2.99, 2.57], "Si101": [2.34, 6.48, 9.31], "Si102": [8.84, 7.02, 5.48], "Si103": [10.1, 10.91, 3.35], "Si104": [6.14, 6.57, 6.96], "Si105": [2.43, 7.05, 3.11], "Si106": [5.16, 1.74, 0.12], "Si107": [7.42, 9.69, 3.92], "Si108": [9.22, 5.72, 0.52], "Si109": [6.75, 7.16, 1.07], "Si110": [9.57, 1.02, 10.62], "Fe111": [10.46, 1.5, 8.96]}}, "gap_in_hse06_ev": 4.62, "gap_in_r2scan_ev": 3.67, "levels": [{"charges": "+2/+1", "above_valence_edge_in_hse06_ev": 2.1, "below_conduction_edge_in_hse06_ev": 2.52, "above_valence_edge_in_r2scan_ev": 1.1}, {"charges": "+1/0", "above_valence_edge_in_hse06_ev": 2.22, "below_conduction_edge_in_hse06_ev": 2.4, "above_valence_edge_in_r2scan_ev": 1.66}], "vertical_levels": [{"from_charge": "+2", "to_charge": "+1", "above_valence_edge_in_hse06_ev": 3.11, "below_conduction_edge_in_hse06_ev": 1.51}, {"from_charge": "+1", "to_charge": "+2", "above_valence_edge_in_hse06_ev": -0.16, "below_conduction_edge_in_hse06_ev": 4.78, "notes_on_hse06": ["Here it lies within the valence band."]}, {"from_charge": "+1", "to_charge": "0", "above_valence_edge_in_hse06_ev": 3.65, "below_conduction_edge_in_hse06_ev": 0.97}, {"from_charge": "0", "to_charge": "+1", "above_valence_edge_in_hse06_ev": 0.36, "below_conduction_edge_in_hse06_ev": 4.26}], "u_by_charge_in_hse06_ev": {"+1": 0.12}, "states_in_hse06": [{"charge": "+2", "unpaired_electrons": 4, "carriers": "on or beside the defect", "lowest_of_the_charges_tried_at_fermi_levels": "below 2.10 eV", "formation_energy_in_r2scan_ev": -0.38, "correction_included_in_hse06_ev": 1.35, "bonds_of_the_added_Fe": "N at 1.93, N at 2.08, N at 2.18, N at 2.23, O at 2.42 Å", "atoms_with_most_spin": [{"atom": "Fe111", "spin": 3.58}, {"atom": "N8", "spin": 0.15, "from_the_added_atom_angstrom": 1.9, "bonds": "Si at 1.67, Si at 1.68, Fe at 1.93 Å"}], "unpaired_electrons_tried_in_either_method": [0, 2, 4], "starts": {"HSE06": 1, "r²SCAN": 12}, "largest_force_ev_per_angstrom": 0.032, "relaxed_positions_of_atoms_that_moved_over_0.15_angstrom": {"N8": [0.25, 0.58, 9.78], "N22": [2.49, 10.22, 10.69], "N42": [8.55, 1.99, 9.46], "O61": [1.71, 1.51, 1.28], "O62": [2.85, 3.33, 2.65], "O64": [10.21, 3.74, 8.35], "Si96": [2.0, 11.0, 1.42], "Fe111": [10.01, 1.34, 8.13]}}, {"charge": "+1", "unpaired_electrons": 3, "carriers": "on or beside the defect", "lowest_of_the_charges_tried_at_fermi_levels": "above 2.10 eV and below 2.22 eV", "formation_energy_in_r2scan_ev": 0.72, "correction_included_in_hse06_ev": 0.49, "bonds_of_the_added_Fe": "N at 1.96, N at 2.07, N at 2.09, Si at 2.31, N at 2.46 Å", "atoms_with_most_spin": [{"atom": "Fe111", "spin": 3.18}, {"atom": "Si68", "spin": -0.26, "from_the_added_atom_angstrom": 2.3, "bonds": "O at 1.61, N at 1.74, N at 1.79, Fe at 2.31 Å"}, {"atom": "N8", "spin": 0.11, "from_the_added_atom_angstrom": 2.0, "bonds": "Si at 1.66, Si at 1.68, Fe at 1.96 Å"}], "unpaired_electrons_tried_in_either_method": [1, 3, 5], "starts": {"HSE06": 1, "r²SCAN": 13}, "largest_force_ev_per_angstrom": 0.022, "relaxed_positions_of_atoms_that_moved_over_0.15_angstrom": {"N1": [1.04, 4.57, 6.46], "N5": [0.71, 10.39, 4.6], "N6": [7.6, 5.94, 6.27], "N8": [0.31, 0.63, 9.72], "N10": [3.61, 3.9, 5.19], "N12": [9.9, 7.33, 6.79], "N13": [0.51, 1.72, 6.24], "N22": [2.49, 10.22, 10.68], "N28": [8.38, 11.07, 10.55], "N31": [8.45, 4.43, 10.64], "N42": [8.74, 2.17, 9.35], "O48": [2.2, 2.82, 8.37], "O57": [1.44, 6.64, 7.97], "O58": [3.02, 6.48, 5.89], "O59": [8.97, 3.38, 5.86], "O61": [1.72, 1.51, 1.26], "O62": [2.82, 3.34, 2.65], "O64": [9.98, 4.82, 8.36], "Si67": [0.19, 5.82, 7.42], "Si68": [1.0, 3.06, 7.32], "Si71": [0.56, -0.13, 6.27], "Si81": [8.73, 3.91, 9.04], "Si94": [2.34, 5.12, 5.38], "Si96": [2.0, 11.0, 1.41], "Si110": [9.61, 1.19, 10.58], "Fe111": [10.18, 1.49, 8.03]}}, {"charge": "0", "unpaired_electrons": 4, "carriers": "on or beside the defect", "lowest_of_the_charges_tried_at_fermi_levels": "above 2.22 eV", "formation_energy_in_r2scan_ev": 2.38, "bonds_of_the_added_Fe": "N at 1.95, N at 2.15, N at 2.27, Si at 2.33, N at 2.47, Si at 2.59 Å", "atoms_with_most_spin": [{"atom": "Fe111", "spin": 3.52}, {"atom": "N8", "spin": 0.14, "from_the_added_atom_angstrom": 2.0, "bonds": "Si at 1.67, Si at 1.69, Fe at 1.95 Å"}], "other_minima": [{"uncorrected_energy_over_this_in_hse06_ev": 0.36, "unpaired_electrons": 2}], "unpaired_electrons_tried_in_either_method": [0, 2, 4], "starts": {"HSE06": 2, "r²SCAN": 16}, "largest_force_ev_per_angstrom": 0.014, "relaxed_positions_of_atoms_that_moved_over_0.15_angstrom": {"N1": [1.05, 4.62, 6.48], "N8": [0.22, 0.6, 9.71], "N12": [9.96, 7.45, 6.7], "N13": [0.51, 1.77, 6.25], "N22": [2.48, 10.24, 10.67], "N31": [8.7, 4.35, 10.56], "N42": [8.49, 2.11, 9.62], "O47": [5.48, 7.48, 5.82], "O57": [1.51, 6.78, 7.92], "O58": [3.06, 6.47, 5.89], "O61": [1.74, 1.52, 1.27], "O62": [2.87, 3.36, 2.65], "O64": [9.94, 5.2, 8.33], "O66": [9.28, 6.86, 10.19], "Si67": [0.25, 5.96, 7.36], "Si71": [0.54, -0.04, 6.3], "Si81": [9.04, 3.85, 8.92], "Si89": [8.1, 3.06, 0.65], "Si94": [2.36, 5.1, 5.39], "Si96": [2.01, 11.01, 1.43], "Fe111": [9.96, 1.56, 8.14]}}]}